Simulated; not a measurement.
{"formula": "Cs2Li2GeS4", "space_group": "P-1", "property": "spin–orbit splittings at the band edges", "method": {"name": "r²SCAN with spin–orbit coupling", "program": "dft", "known_error": "In our tests on 11 semiconductors with no atom heavier than tellurium, r²SCAN's split-off energies were typically 5% under the measured ones (in Carrier and Wei, arXiv:cond-mat/0403409), while its gaps are usually too narrow, and its spin splittings have had only one test against measurement (Sakano et al., arXiv:1205.3005)."}, "notes": ["The bands, and so the gap, were made self-consistent with spin–orbit coupling, with no atom moved.", "The crystal has an inversion, which with time reversal keeps every level twofold, so no band's spins are split.", "Coordinates of k are in the reciprocal axes of the conventional cell.", "The remaining notes are on the crystal's structure and ground state.", "The gap in r²SCAN+rVV10 is typically 20 to 30% too narrow, by our tests."], "structure": {"cell": {"a": 6.849, "b": 6.847, "c": 10.565, "alpha": 87.04, "beta": 75.11, "gamma": 86.48}, "sites": [["Cs", "2i", 0.0169, 0.3507, 0.2272], ["Cs", "2i", 0.2699, 0.205, 0.5563], ["Li", "2i", 0.2199, 0.0629, 0.9148], ["Li", "2i", 0.4251, 0.6889, 0.955], ["Ge", "2i", 0.3608, 0.8209, 0.2301], ["S", "2i", 0.1304, 0.8477, 0.1106], ["S", "2i", 0.2332, 0.698, 0.4256], ["S", "2i", 0.3786, 0.3668, 0.8854], ["S", "2i", 0.4979, 0.105, 0.2375]], "relaxed_in": "r²SCAN+rVV10", "starting_structure": "a guess, made by putting other elements into another crystal's structure, and relaxing or resizing it with learned potentials"}, "values": {"r²SCAN_gap_without_the_coupling_eV": 3.0, "r²SCAN_gap_with_the_coupling_eV": 2.99, "valence_top_at": "zone-boundary point k = (0, 0.5, 0)", "conduction_bottom_at": "Γ", "valence_spin_splitting_meV": 0, "valence_spin_splitting_coefficient_α_eV_Å": 0, "conduction_spin_splitting_meV": 0, "conduction_spin_splitting_coefficient_α_eV_Å": 0}, "ground_state": {"method": "r²SCAN+rVV10", "program": "dft", "energy_above_hull_meV_per_atom": 0, "magnetic_order": "none"}, "notes_on_the_results": {"notes": ["Without the coupling, neither edge is a threefold level that lies clear of the other bands, so no split-off energy is given."]}, "run_times": {"this_property": ["r²SCAN single point (18 atoms, 24 k-points): 15 s on 4 vCPUs (AMD EPYC).", "r²SCAN single point (18 atoms, 90 k-points): 12 s on 16 vCPUs (AMD EPYC).", "r²SCAN single point with band energies, 2 runs (18 atoms, 24 k-points): 9 s (bands at 29 k-points) and 20 s (bands at 107 k-points) on 16 vCPUs.", "r²SCAN+SOC single point with band energies (18 atoms, 24 k-points, with a search for the band edges over many further k-points): 22 s on 16 vCPUs (AMD EPYC).", "Together these used 18 vCPU-minutes."]}}